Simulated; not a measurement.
{"formula": "La2Pt4Zn3Ge", "space_group": "P-4m2", "property": "optical response and colour of a metal", "method": {"name": "r²SCAN", "program": "dft", "known_error": "In our tests on 21 metals, its reflectance near 633 nm missed the measured one by 4 percentage points in the median, but by 19 to 28 in copper, TiN and AuAl₂, and in an earlier test by 38 in VN."}, "notes": ["The spectrum is that of independent particles, without local fields or spin–orbit coupling. The free electrons' damping isn't calculated, but taken as 0.1 eV. The transitions between bands are smeared by 0.1 eV, and their lifetimes, which would smooth peaks and dips, are left out.", "A reflectance is a flat surface's at normal incidence, and the colour is that of its mirror reflection in daylight. They and ε are means over polarisations. The film is free-standing and has that mean ε, and the sunlight is AM1.5G. The sphere is far smaller than the wavelength, and a value for a range is a mean over photon energy.", "r²SCAN misplaces the f levels of La, so the transitions from or to them are unreliable.", "The lowest plasmon is taken as the first energy at which ε₁ rises through zero with an ε₂ under 2, or under 5 if that zero is sharp. The strongest peak of energy loss can lie far higher. Over 8 eV ε₁ often grazes zero, so the plasmon can be many eV wide, and another zero could have counted. Its energy hasn't been tested against measurement."], "structure": {"cell": {"a": 4.48, "c": 9.687}, "sites": [["La", "2g", 0, 0.5, 0.2406], ["Pt", "1a", 0, 0, 0], ["Pt", "1b", 0.5, 0.5, 0], ["Pt", "2g", 0, 0.5, 0.6191], ["Zn", "1c", 0.5, 0.5, 0.5], ["Zn", "2g", 0, 0.5, 0.8757], ["Ge", "1d", 0, 0, 0.5]], "relaxed_in": "r²SCAN", "starting_structure": "a calculated one from the Alexandria database"}, "values": {"unscreened_plasma_energy_of_free_electrons_eV": 4.16, "least_unscreened_plasma_energy_over_polarisations_eV": 2.55, "polarisation_of_plasmon_and_onset": "across c", "lowest_plasmon_eV": 12.07, "interband_onset_eV": null, "reflectance_percent": {"450 nm": 47, "550 nm": 51, "633 nm": 54, "650 nm": 55}, "permittivity_at_633_nm": {"ε1": -3.1, "ε2": 16}, "interband_ε2": {"0.5 eV": 51, "0.75 eV": 38, "1 eV": 40, "1.25 eV": 27, "1.5 eV": 23, "2 eV": 15, "3 eV": 11, "5 eV": 6.7}, "plasmonic_quality_−ε1/ε2_at_633_nm": 0.19, "colour_CIELAB": {"L*": 77, "a*": 1, "b*": 4, "C*": 4}, "sunlight_absorbed_by_an_opaque_piece_percent": 41, "daylight_through_a_10_nm_film_percent": 29, "width_of_hyperbolic_range_eV": 0.0, "absorption_of_a_small_sphere_in_water_um2_per_um3": {"400 to 700 nm": 19, "700 to 1350 nm": 5.6}, "mean_interband_ε2_from_800_to_2500_nm": 34}, "ground_state": {"method": "r²SCAN", "program": "dft", "energy_above_hull_meV_per_atom": 40, "magnetic_order": "none"}, "notes_on_the_results": {"notes": ["The free electrons' plasma energy is 4.16 eV (4.8 across c and 2.6 along c). The plasmon is given for light polarised across c, where the crystal conducts best. That polarisation's ε₁ first rises through zero at 6.17 eV, but with an ε₂ of 4.6 that is too damped to count as a plasmon. With such a loss a zero counts only if its width is under a fifth of its energy, and this one's width is 2.52 eV. The lowest zero that is sharp, or has little loss, is the plasmon at 12.07 eV.", "For light polarised across c, the ε₂ of the transitions between bands is already over 1 at 0.3 eV, the lowest energy that is looked at, so no onset is given. A clear window, in which it stays under 1 just above the plasmon, is looked for only where the plasmon lies under 5 eV.", "At 633 nm, depending on the polarisation, it reflects 52% across c and 58% along c, a contrast of 6 points.", "The absorption of a small sphere of it in water has no strong, clear peak between 0.5 and 5 eV, but rises to 73 μm² per μm³ by 5 eV. The sphere's plasmon needs ε₁ near −3.5 and a small ε₂.", "From 2.35 eV to 3.82 eV, ε₁ is negative for one polarisation and positive for another, and that is the widest of several such stretches. But to count as hyperbolic it has to be larger in size than ε₂ in both, and no such range is 0.05 eV wide. Within that stretch it comes nearest at 2.92 eV, where ε is −2.9 + 11i across c and 2.6 + 11i along c."]}, "run_times": {"this_property": ["r²SCAN single point with independent-particle optics (10 atoms, 294 k-points, 147-point k-mesh for the optics, 177 bands, k·p interpolation between the k-points): 2.5 min on 4 vCPUs (AMD EPYC)."]}}